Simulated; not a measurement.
{"formula": "Ba2Pu2O7", "space_group": "Imma", "property": "effective masses", "method": {"name": "r²SCAN without spin–orbit coupling or phonons, as the bare bands' conductivity masses, averaged over each edge's carriers at 300 K", "program": "The DFT code and BoltzTraP2 26.3.1"}, "notes": ["A carrier's mass is the harmonic mean over directions.", "The distance to the next band is the least at one k-point, among the states within 0.1 eV of the edge.", "The masses are averaged over magnetic domains.", "The moments are held in their order, which a real crystal may have lost at 300 K. Another order, even of nearly the same energy, can halve or double a heavy mass.", "Values are capped at 50 mₑ. A heavier mass is only rough, and the interpolation's noise can make it far too light.", "In reality an actinide's 5f bands are much changed by spin–orbit coupling and by correlation, which are left out, so the figures for any edge that is made of them are only a rough guide.", "The remaining notes are on the crystal's structure and ground state.", "A partly filled 5f shell has several states in r²SCAN, and a calculation can end in one that is up to 0.1 eV per atom above the lowest, with another gap and another ranking of the magnetic orders.", "r²SCAN puts the filled 5f levels of plutonium too high and the empty ones too low, so the real gap may be much wider than r²SCAN's, as it was by 1.5 to 2 eV in our tests of three dioxides.", "r²SCAN can choose the wrong magnetic order, or give one to a crystal that really has none."], "caution": "Some of these results are doubtful; see the notes after them.", "structure": {"cell": {"a": 8.157, "b": 11.217, "c": 8.142}, "sites": [["Ba", "4a", 0, 0, 0], ["Ba", "4c", 0.25, 0.25, 0.25], ["Pu", "4b", 0, 0, 0.5], ["Pu", "4d", 0.25, 0.25, 0.75], ["O", "4e", 0, 0.25, 0.8398], ["O", "8h", 0, 0.0933, 0.2872], ["O", "16j", 0.2066, 0.1189, 0.5662]], "relaxed_in": "r²SCAN", "starting_structure": "a calculated one from the Alexandria database"}, "values": {"electron_mass_mₑ": "over 50", "electron_masses_by_direction_mₑ": {"along c": "over 50", "along b": "over 50", "along a": "over 50"}, "electron_density_of_states_mass_mₑ": 19, "effective_density_of_conduction_states_at_300_K_per_cm3": 2.1e+21, "distance_to_the_next_conduction_band_of_its_spin_eV": 0.05, "hole_mass_mₑ": 8.3, "hole_masses_by_direction_mₑ": {"along b": 6.7, "along c": 7.5, "along a": 13}, "hole_density_of_states_mass_mₑ": 7.8, "effective_density_of_valence_states_at_300_K_per_cm3": 5.5e+20, "distance_to_the_next_valence_band_of_its_spin_eV": 0.0}, "ground_state": {"method": "r²SCAN", "program": "dft", "energy_above_hull_meV_per_atom": 8, "magnetic_order": "antiferromagnetic"}, "notes_on_the_results": {"notes": ["Electrons: 97 mₑ along c, 8000 along b and 12000 along a, with a harmonic mean of 280. Their density-of-states mass, with all bands and valleys, is 19.4 mₑ. At the edge's own wavevector, the next band of its spin lies 0.07 eV higher. Among the states within 0.1 eV of the edge, that vertical distance falls to about 0.05 eV.", "The gap of these bands, 0.96 eV, is well under HSE06's, 2.71, so their edges may be other states than the real ones, or have other shapes.", "The magnetic cell is twice as large as the crystal's primitive cell. That folds the bands, so the next band can be the same one, brought from another wavevector.", "The remaining notes are on the crystal's structure and ground state.", "The ground state's moments on plutonium are the spins alone, without the orbital moments that spin–orbit coupling brings. The real moments on plutonium, and their order, may be quite different, or they may vanish.", "In its magnetic order, a distortion shifts atoms by up to 0.01 Å, which is averaged out in the structure that is given."], "on_the_method": {"known_error": "We have no test on magnets or on bands as narrow as its electrons' and holes', whose masses depend strongly on the functional, and whose real carriers often hop as small polarons."}}, "run_times": {"this_property": ["r²SCAN single point with band energies, 7 runs (44 atoms, 64 k-points, spin-polarised): from 18 min to 36 min (both of those: bands at 160 k-points) on 16 vCPUs, summing to 3.0 h.", "BoltzTraP2, band interpolation and Boltzmann transport (44 atoms, 34 bands, 83 irreducible k-points): 6 s on 4 vCPUs (AMD EPYC).", "Together these used 49 vCPU-hours."]}}